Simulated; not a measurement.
{"formula": "La4Zn3In5", "space_group": "Pm", "property": "relaxed structure and formation energy", "method": {"name": "r²SCAN", "program": "dft", "known_error": "On alloys and other crystals with few anions or none in our tests, it missed measured formation enthalpies by 0.05 eV per atom and volumes by 1.5% on average. Its competing phases and elements may have used any of our builds. Put on one zero, their energies agreed within 0.13 meV per atom in nine of ten, but about one magnetic run in fifty ended in another state."}, "notes": ["A learned potential took the relaxation's first steps, and DFT finished it. No distortion of lower symmetry was looked for, except any that an order of spins or orbitals brings, so the crystal may be unstable against one.", "The hull is built from a list of measured and predicted phases of these elements, in the same method. Most of those were relaxed by a learned potential and then loosely by DFT, which in a few left the potential's cell as it was.", "The states at the Fermi level are averaged over about 0.1 eV.", "A label such as La1 counts that element's sites, in the structure's order.", "The formation energy is relative to double hcp La, hcp Zn and tetragonal In."], "caution": "Some of these results are doubtful; see the notes after them.", "values": {"formation_energy_eV_per_atom": -0.613, "energy_above_hull_meV_per_atom": 4, "cohesive_energy_eV_per_atom": 3.29, "band_gap_eV": 0.0, "states_at_fermi_level_per_eV_per_atom": 0.48, "unenhanced_sommerfeld_coefficient_mJ_per_K2_per_mol_of_atoms": 1.12, "density_g_per_cm3": 6.94, "volume_Å3_per_atom": 26.46, "magnetic_order": "none", "dimensions_of_bonding": 3, "is_polar": true, "nearest_neighbours_Å": {"Zn–In": 2.8, "In–In": 2.92, "La–Zn": 3.16}, "neighbours": {"La1": "4 Zn (2 at 3.20, 1 at 3.22 and 1 at 3.65 Å), 8 In at 3.33 to 3.60 Å and 2 La at 3.83 and 3.99 Å", "La2": "4 Zn (1 at 3.16, 2 at 3.58 and 1 at 3.62 Å), 8 In at 3.25 to 3.74 Å and 2 La at 3.83 and 3.99 Å", "La3": "5 Zn (1 at 3.17, 2 at 3.19 and 2 at 3.72 Å), 7 In at 3.25 to 3.65 Å and 2 La at 3.82 and 4.00 Å", "La4": "5 Zn (2 at 3.19, 1 at 3.59 and 2 at 3.63 Å), 7 In at 3.28 to 3.56 Å and 2 La at 3.82 and 4.00 Å", "Zn1 and Zn2": "4 In (3 at 2.80 to 2.83 and 1 at 3.30 to 3.31 Å) and 6 La (3 at 3.16 to 3.22 and 3 at 3.62 to 3.72 Å)", "Zn3": "4 In (3 at 2.85 and 1 at 3.31 Å) and 6 La at 3.17 to 3.59 Å", "In1": "4 Zn (1 at 2.83, 2 at 2.85 and 1 at 3.31 Å) and 6 La at 3.25 to 3.51 Å", "In2": "2 Zn at 2.80 and 3.30 Å, 2 In at 2.92 Å and 6 La at 3.26 to 3.74 Å", "In3": "3 Zn (2 at 2.83 and 1 at 2.85 Å), 6 La at 3.33 to 3.48 Å and 1 In at 3.50 Å", "In4": "3 Zn (2 at 2.81 and 1 at 3.31 Å), 1 In at 2.92 Å and 6 La at 3.25 to 3.60 Å", "In5": "4 In (3 at 2.92 and 1 at 3.50 Å) and 6 La at 3.30 to 3.65 Å"}, "lowest_mixture_of_other_formulas": [{"formula": "LaZnIn", "space_group": "P6_3mc", "share_of_atoms": 0.75, "formation_energy_eV_per_atom": -0.6, "structure_is_from": "our own calculations"}, {"formula": "LaIn2", "space_group": "Imma", "share_of_atoms": 0.25, "formation_energy_eV_per_atom": -0.67, "structure_is_from": "the Materials Project"}], "energy_above_that_mixture_meV_per_atom": 4}, "structure": {"cell": {"a": 7.822, "b": 4.839, "c": 8.388, "beta": 90}, "sites": [["La", "1a", 0, 0, 0], ["La", "1a", 0.4893, 0, -0.0047], ["La", "1b", 0.0075, 0.5, 0.5015], ["La", "1b", 0.496, 0.5, 0.5074], ["Zn", "1a", 0.2031, 0, 0.3345], ["Zn", "1a", 0.6944, 0, 0.6713], ["Zn", "1b", 0.2002, 0.5, 0.8343], ["In", "1a", 0.2708, 0, 0.6663], ["In", "1a", 0.782, 0, 0.3481], ["In", "1b", 0.2625, 0.5, 0.169], ["In", "1b", 0.777, 0.5, 0.8235], ["In", "1b", 0.7095, 0.5, 0.1663]], "relaxed_in": "r²SCAN", "before_relaxation": {"source": "a guess, made by putting other elements into another crystal's structure, and relaxing or resizing it with learned potentials", "space_group": "Pm", "cell": {"a": 7.867, "b": 4.835, "c": 8.151, "beta": 90.09}, "sites": [["La", "1a", 0, 0, 0], ["La", "1a", 0.493, 0, 0.0573], ["La", "1b", 0.0132, 0.5, 0.5612], ["La", "1b", 0.5025, 0.5, 0.5099], ["Zn", "1a", 0.1852, 0, 0.3658], ["Zn", "1a", 0.6813, 0, 0.7002], ["Zn", "1b", 0.3116, 0.5, 0.866], ["In", "1a", 0.2889, 0, 0.694], ["In", "1a", 0.792, 0, 0.3842], ["In", "1b", 0.2128, 0.5, 0.194], ["In", "1b", 0.7083, 0.5, 0.857], ["In", "1b", 0.7946, 0.5, 0.1957]]}}, "notes_on_the_results": {"notes": ["The crystal's relaxation moved far from the starting structure.", "Another structure of this formula, one built by analogy with a form of Nd₄Au₅Zn₃, in space group Pm too but with its atoms arranged differently, lies 14 meV per atom above the crystal.", "No lower state came from starting with parallel or opposed spins."]}, "run_times": {"relaxation_and_ground_state": ["The learned potential PET-MAD, first guess at the structure, which DFT may not use (12 atoms): 11 s on 4 vCPUs (Intel Xeon).", "r²SCAN single point, 2 runs (12 atoms): 25 s (108 k-points, light settings) and 29 s (32 k-points, spin-polarised) on 4 vCPUs (AMD EPYC).", "r²SCAN single point, 41 runs: from 13 s (12 atoms, 108 k-points, spin-polarised, light settings) to 62 s (24 atoms, 64 k-points, spin-polarised, light settings) on 16 vCPUs (AMD EPYC), summing to 19 min.", "r²SCAN relaxation, 2 runs (12 atoms, 128 k-points): 37 s (10 steps) and 70 s (spin-polarised, 6 steps) on 16 vCPUs (AMD EPYC).", "r²SCAN single point with band energies (12 atoms, 144 k-points, bands at 213 k-points): 33 s on 16 vCPUs (AMD EPYC).", "Together these used 5.9 vCPU-hours."]}}